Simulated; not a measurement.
{"formula": "CsCuPuTe3", "space_group": "Cmcm", "property": "relaxed structure and formation energy", "method": {"name": "r²SCAN+rVV10", "program": "dft", "known_error": "On compounds of Pa to Cm in our tests, with or without rVV10, it missed over 50 measured formation enthalpies by 0.07 to 0.08 eV per atom and 147 volumes by 2.2% on average."}, "notes": ["A learned potential took the relaxation's first steps, and DFT finished it. No distortion of lower symmetry was looked for, except any that an order of spins or orbitals brings, so the crystal may be unstable against one.", "The values with spin–orbit coupling rest on a further run, with no atom moved and the spins started along c. All the others leave it out. With Pa to Cm we haven't tested the coupling's effect on the formation energy against measurement, and it can differ much between functionals and between programs.", "The hull is built from a list of measured and predicted phases of these elements, in the same method. Most of those were relaxed by a learned potential and then loosely by DFT, which in a few left the potential's cell as it was.", "In our tests the cohesive energies of 22 transition metals missed by 0.4 eV per atom on average, and a compound carries its elements' errors in proportion.", "In our tests the cohesive energies of Th to Cm missed by up to 1 eV per atom.", "The density takes Pu's mass number as 244.", "A label such as Te1 counts that element's sites, in the structure's order.", "The formation energy is relative to bcc Cs, fcc Cu, distorted δ-Pu (not its usual form, antiferromagnetic in r²SCAN+rVV10, unlike the real metal) and trigonal Te.", "Our list of phases has no other structure of this formula, so none was compared.", "A partly filled 5f shell has several states in r²SCAN, and a calculation can end in one that is up to 0.1 eV per atom above the lowest, with another gap and another ranking of the magnetic orders.", "The moments on plutonium are the spins alone, without the orbital moment, which opposes the spin and is usually as large or larger. The real moments on plutonium, and their order, may be quite different, or they may vanish. With five 5f electrons plutonium's real moment is about 1 μB at most, and with six it is zero, so a larger spin here doesn't mean a larger real moment.", "Plutonium has no stable isotope, so this crystal is radioactive.", "Its gap is called direct or indirect in the zone of the magnetic cell, which is twice as large as the crystal's primitive cell and folds its bands.", "Its band edges weren't searched for again with spin–orbit coupling, so its gap with that may be too wide. Its two gaps alone don't show whether spin–orbit coupling has inverted the bands.", "r²SCAN+rVV10 can choose the wrong magnetic order, or give one to a crystal that really has none."], "caution": "Some of these results are doubtful; see the notes after them.", "structure": {"cell": {"a": 4.388, "b": 16.599, "c": 11.419}, "sites": [["Cs", "4c", 0, 0.2574, 0.25], ["Cu", "4c", 0, 0.5346, 0.25], ["Pu", "4a", 0, 0, 0], ["Te", "4c", 0, 0.9425, 0.25], ["Te", "8f", 0, 0.3788, 0.5603]], "relaxed_in": "r²SCAN+rVV10", "before_relaxation": {"source": "a calculated one from the Alexandria database", "space_group": "Cmcm", "cell": {"a": 4.411, "b": 17.209, "c": 11.427}, "sites": [["Cs", "4c", 0, 0.2558, 0.25], ["Cu", "4c", 0, 0.5311, 0.25], ["Pu", "4a", 0, 0, 0], ["Te", "4c", 0, 0.9414, 0.25], ["Te", "8f", 0, 0.3829, 0.5609]]}}, "values": {"formation_energy_eV_per_atom": -1.03, "energy_above_hull_meV_per_atom": 0, "cohesive_energy_eV_per_atom": 3.72, "band_gap_eV": 0.15, "gap_is_direct": false, "least_direct_gap_eV": 0.21, "density_g_per_cm3": 6.58, "volume_Å3_per_atom": 34.65, "magnetic_order": "antiferromagnetic", "kind_of_order_is_decided_in_this_method": true, "net_moment_μB_per_formula_unit": 0.0, "formation_energy_with_spin_orbit_eV_per_atom": -1.033, "band_gap_with_spin_orbit_eV": 0.13, "dimensions_of_bonding": 3, "is_polar": false, "nearest_neighbours_Å": {"Cu–Te": 2.6, "Pu–Te": 3.01, "Cs–Te": 3.77}, "neighbours": {"Cs": "8 Te (2 at 3.77, 4 at 3.82 and 2 at 4.08 Å)", "Cu": "4 Te (2 at 2.60 and 2 at 2.67 Å) [CuTe₄ tetrahedron]", "Pu": "6 Te (2 at 3.01 and 4 at 3.06 Å) [PuTe₆ octahedron]", "Te1": "2 Cu at 2.67 Å (110° apart), 2 Pu at 3.01 Å and 2 Cs at 3.77 Å", "Te2": "1 Cu at 2.60 Å, 2 Pu at 3.06 Å and 3 Cs (2 at 3.82 and 1 at 4.08 Å)"}, "shortest_distances_of_other_pairs_Å": {"Cu–Pu": 3.65}, "lowest_mixture_of_other_formulas": [{"formula": "CsCu2Te2", "space_group": "I4/mmm", "share_of_atoms": 0.417, "formation_energy_eV_per_atom": -0.524, "structure_is_from": "OQMD"}, {"formula": "CsPuTe2", "space_group": "P6_3/mmc", "share_of_atoms": 0.333, "formation_energy_eV_per_atom": -1.468, "structure_is_from": "Alexandria"}, {"formula": "PuTe2", "space_group": "P4/nmm", "share_of_atoms": 0.25, "formation_energy_eV_per_atom": -1.239, "structure_is_from": "the Materials Project"}], "energy_above_that_mixture_meV_per_atom": -12}, "notes_on_the_results": {"notes": ["Through its 4 Te, Cu shares edges with 4 Pu, and corners with 2 Cu (Cu–Te–Cu 110°). Through its 6 Te, Pu shares edges with 4 Cu and 2 Pu, and corners with 2 Pu (Pu–Te–Pu 143°). That count leaves out Cs.", "The relaxed crystal is itself among the listed phases, one built by analogy with a form of CsCuUTe₃.", "In r²SCAN+rVV10, a gap as narrow as this crystal's is often half the real one, or less."]}, "run_times": {"relaxation_and_ground_state": ["The learned potential PET-OMat, first guess at the structure, which DFT may not use (12 atoms): 8 s on 4 vCPUs (AMD EPYC).", "r²SCAN+rVV10 single point, 3 runs (12 atoms, spin-polarised): from 96 s (48 k-points, light settings) to 12 min (24 k-points) on 4 vCPUs (Intel Xeon), summing to 15 min.", "r²SCAN+rVV10 single point, 11 runs (spin-polarised): from 37 s (12 atoms, 48 k-points, light settings) to 7.1 min (24 atoms, 24 k-points, light settings) on 16 vCPUs, summing to 33 min.", "r²SCAN+rVV10 relaxation (12 atoms, 81 k-points, spin-polarised, 7 steps): 7.0 min on 16 vCPUs (Intel Xeon).", "r²SCAN+rVV10 single point with band energies, 3 runs (24 atoms, spin-polarised): from 79 s (60 k-points, bands at 14 k-points) to 2.7 min (60 k-points, bands at 53 k-points) on 16 vCPUs, summing to 5.6 min.", "r²SCAN+rVV10+SOC single point with band energies (24 atoms, 16 k-points, bands at 13 k-points): 23 min on 16 vCPUs (Intel Xeon).", "Together these used 19 vCPU-hours."]}}